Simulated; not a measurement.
{"molecule": "Hf(OH)", "what": "How hydroxohafnium ionises, takes up an electron and breaks into ions, in the gas", "formula": "HHfO", "ligands": {"OH": "hydroxo"}, "about": "Each species is calculated as one molecule in vacuum, in its lowest form found. Molecules are chosen to fill series, and some have never been made.", "series": ["The ions of M(OH), in the gas", "The ions of HfX, in the gas", "The ions of HfCpₙ(OH), in the gas", "The ions of HfFₙ(OH), in the gas", "The ions of HfClₙ(OH), in the gas", "The ions of Hf(NMe2)ₙ(OH), in the gas", "The ions of Hf(OH)ₙ, in the gas", "Ions by the loss of OH from M(OH), in the gas", "Ions by the loss of X from HfX, in the gas", "Ions by the loss of OH from HfCpₙ(OH), in the gas", "Ions by the loss of OH from HfFₙ(OH), in the gas", "Ions by the loss of OH from HfClₙ(OH), in the gas", "Ions by the loss of OH from Hf(NMe2)ₙ(OH), in the gas", "Ions by the loss of OH from Hf(OH)ₙ, in the gas"], "method": {"program": "PySCF 2.15.1, with density fitting. Our own code converges most of its orbitals, by direct minimisation, moves the atoms, and does some of its sums in a faster order.", "structures": "Relaxed in ωB97X-D3(BJ) and def2-TZVP (def2-SVP on C and H past 12 atoms), with core potentials beyond Kr, and with diffuse s and p functions for an anion. Differences of its forces gave the harmonic vibrations. Hirshfeld's charges and spins rest on spherical, spin-restricted Hartree–Fock atoms in their ground configurations, with fractional fillings.", "search": "A neutral's shapes, conformers and spins were searched with the learned potential OrbMol-v2, and then with DFT. Each ion was relaxed in its likely spins, first in def2-SVP, from the neutral's structure, from forms that the potential proposed and, with up to 8 atoms, from stretched and bent ones. It's the lowest form that any start reached, even if its bonds changed. Other isomers weren't searched for, and may lie lower.", "energies": "Differences of single points on those structures, with all electrons and scalar relativity (X2C), in x2c-TZVPPall with diffuse s, p and d functions (on H, x2c-TZVPall with a diffuse s). Each electronic state is the lowest found in ωB97X-D3(BJ), and the other methods start from it. Open shells are unrestricted, and so is a singlet where that was found to lower it. The main method is ωB97M-V, whose VV10 term is added after convergence, and B2GP-PLYP is a double hybrid. Each species has the spin that is lowest in ωB97M-V, unless all three other functionals put another lower. PBE0, and r²SCAN more so, tend to spread a hole or an extra electron too widely, which makes such ions too stable. An anion counts only if it holds its electron, in ωB97M-V and at its own structure, since the energy of one that doesn't depends on the basis.", "CCSD(T)": "On BHandHLYP's determinant of the same state, in x2c-QZVPPall with diffuse s to f functions (on H, x2c-TZVPPall with diffuse s and p). The empty orbitals are cut to the natural ones with fillings over about 10⁻⁴, and MP2 adds the rest. The valence is correlated, with the outer core of groups 1 to 12 and the filled d shell of groups 13 and 14. It isn't extrapolated to a complete basis.", "shared_terms": "Every method's value includes the same spin–orbit shift, from two-component X2C with Boettger's screening, in a split-valence basis, with 30% exact and 70% non-collinear Slater exchange, whose spin part is scaled where a transition metal's spin would otherwise change. In tests that scaling itself lowered a state by up to 0.14 eV (2% of an ionisation energy), and which states had it isn't recorded. The shift can also miss much of a degenerate level's lowering, which matters most in small radicals of heavy metals. Adiabatic values and thresholds are for 0 K, with the same unscaled zero-point energies. Vertical ones have none. An affinity is positive where the anion lies below the neutral.", "neutrals_whose_search_was_refined_in_PBE0-D3(BJ)_in_dft": ["Hf(OH)", "OH"]}, "checks_against_measurements": ["On 24 measured vertical ionisation energies of transition metals' compounds (d⁰ and d¹⁰ halides and oxides, metallocenes and two carbonyls), ωB97M-V is off by a mean of 0.22 eV (2.3%), which passes the limit of 5% that was set beforehand, as do its trends. It had no case like this one, so this counts as unchecked.", "On 23 measured adiabatic ionisation energies of transition metals' compounds (small oxides, carbonyls, Cp compounds and three monofluorides), ωB97M-V is off by a mean of 0.22 eV (2.9%), which passes the limit of 5% that was set beforehand, as do its trends. It had no case like this one, so this counts as unchecked.", "On 36 measured adiabatic electron affinities of transition metals' compounds (mostly oxides and carbonyls, with only two halides), ωB97M-V is off by a mean of 0.20 eV (9.8%), which passes the limit of 12% that was set beforehand, as do its trends. It had no case like this one, so this counts as unchecked.", "On 14 measured vertical detachment energies (two thirds of them of metal halides' closed-shell anions), ωB97M-V is off by a mean of 0.13 eV (2.7%), but that is too few to judge. It gave no value for 1 more. Its mean signed error is -2.0%, and its largest is 0.22 eV. Its differences between related molecules are 17% off, and 5 of the 5 that are clearly not zero have the right sign. The other methods' mean errors are PBE0-D3(BJ) 11.1% on 14, r²SCAN-D4 15.0% on 14, B2GP-PLYP-D3(BJ) 5.4% on 14, CCSD(T) 1.2% on 14.", "On 16 measured thresholds of dissociative ionisation (of halomethanes, three hydrides and three carbonyls), ωB97M-V is off by a mean of 0.25 eV (2.1%), which passes the limit of 3% that was set beforehand, as do its trends. It had no case like this one, so this counts as unchecked.", "Vertical affinities and the other thresholds have no check of their own."], "check_of_the_search": "120 of these molecules, of up to 25 atoms, were drawn at random and calculated again from other starts, with twice the search. Of 63 main-group ones, 59 kept their ionisation energies and adiabatic affinity within 0.05 eV (about 0.5% of an ionisation energy), and in 1 a value changed by over 0.2 eV or only one search found the ion. Of 57 with a transition metal, 54 kept their ionisation energies and adiabatic affinity within 0.05 eV (about 0.5% of an ionisation energy), and in none a value changed by over 0.2 eV or only one search found the ion.", "check_in_a_second_code": "Psi4 1.11 repeated ωB97M-V's single points for 56 small molecules drawn at random, from its own first guess and with no search for the electronic state. Of 99 adiabatic ionisation energies and affinities, 88 agree within 0.02 eV (about 0.2% of an ionisation energy, or 1% of an affinity), and 9 differ by over 0.1 eV. In 8 of those Psi4's total energies are the higher, as they would be if it stopped in a higher state. The median difference is 0.3 meV. ", "doubts": ["One determinant may give only part of the spin–orbit lowering of the free Hf, so thresholds that produce it may be too high.", "One determinant may give only part of the spin–orbit lowering of the free Hf⁺, so thresholds that produce it may be too high.", "Some of these results are doubtful; see the notes after them."], "ionisation": {"vertical_ionisation_energy": {"eV": {"ωB97M-V": 6.54, "PBE0-D3(BJ)": 6.55, "r²SCAN-D4": 6.48, "B2GP-PLYP-D3(BJ)": 6.54, "CCSD(T)": 6.6}, "agreement": "They agree on its sign, and span 0.12 eV (2% of ωB97M-V's).", "of_which_eV": {"spin–orbit": 0.08}}, "adiabatic_ionisation_energy": {"eV": {"ωB97M-V": 6.42, "PBE0-D3(BJ)": 6.43, "r²SCAN-D4": 6.38, "B2GP-PLYP-D3(BJ)": 6.44, "CCSD(T)": 6.5}, "agreement": "They agree on its sign, and span 0.12 eV (2% of ωB97M-V's).", "of_which_eV": {"zero-point": 0.03, "spin–orbit": 0.08}}, "the_ion's_relaxation_from_the_neutral's_structure_in_ωB97M-V_eV": -0.14, "the_orbital_that_is_emptied_in_ωB97M-V": {"percent_on": {"Hf 5d": 84, "Hf 6s": 7, "beyond the free atoms' filled and partly filled shells": 9}, "rms_radius_Å": 1.4, "note": "One of the two states is a broken-symmetry singlet, which can make this orbital too local.", "without_that_electron_it_is_a": "singlet"}}, "attachment": {"adiabatic_electron_affinity": {"eV": {"ωB97M-V": -0.16, "PBE0-D3(BJ)": 0.08, "r²SCAN-D4": 0.19, "B2GP-PLYP-D3(BJ)": -0.12, "CCSD(T)": -0.04}, "agreement": "They disagree on its sign, and span 0.35 eV (219% of ωB97M-V's).", "of_which_eV": {"zero-point": 0.03, "spin–orbit": -0.09}}, "anion's_vertical_detachment_energy": {"eV": {"ωB97M-V": -0.07, "PBE0-D3(BJ)": 0.17, "r²SCAN-D4": 0.28, "B2GP-PLYP-D3(BJ)": -0.03, "CCSD(T)": 0.05}, "agreement": "They disagree on its sign, and span 0.35 eV (500% of ωB97M-V's).", "of_which_eV": {"spin–orbit": -0.08}}, "the_extra_electron's_orbital_in_the_relaxed_anion_in_ωB97M-V": {"percent_on": {"Hf 5d": 87, "beyond the free atoms' filled and partly filled shells": 13}, "rms_radius_Å": 1.8, "without_that_electron_it_is_a": "doublet"}, "notes": ["At the neutral's structure, Hf(OH)⁻ isn't bound in these calculations, so no vertical affinity is given.", "In ωB97M-V the anion lies above the neutral and a free electron, so it's at best metastable."]}, "breaking": {"a_threshold_is": "The least energy that an electron has to bring, for two parts at rest in their lowest forms. An ion can appear later than that, since no barrier or rate of breaking is calculated, and attachment happens only at the molecule's resonances, which aren't calculated either. A negative threshold means that the step gives out energy. To break a bond into neutrals or an ion pair, an electron usually has to excite the molecule first, which can take several eV more than the energy given. Only the breaks that are listed were calculated, and another, such as one within a ligand or the loss of H2 or HX, may need less.", "breaks": [{"parts": [{"species": "Hf", "name": "hafnium atom", "spins": {"Hf": "triplet", "Hf⁺": "doublet"}, "in_ωB97M-V_eV": {"adiabatic ionisation energy": 6.46}, "notes": ["No form of Hf⁻ was found that holds its electron and lies less than 1 eV above Hf, in ωB97X-D3(BJ) and without zero-point energy."]}, {"species": "OH", "name": "hydroxyl radical", "spins": {"OH": "doublet", "OH⁺": "triplet", "OH⁻": "singlet"}, "in_ωB97M-V_eV": {"adiabatic ionisation energy": 12.98, "adiabatic electron affinity": 1.7}}], "thresholds": [{"bond dissociation energy at 0 K": "Hf(OH) → Hf + OH", "eV": {"ωB97M-V": 5.64, "PBE0-D3(BJ)": 5.55, "r²SCAN-D4": 5.62, "B2GP-PLYP-D3(BJ)": 5.68, "CCSD(T)": 5.74}, "agreement": "They agree on its sign, and span 0.19 eV (3% of ωB97M-V's).", "of_which_eV": {"zero-point": -0.09, "spin–orbit": 0.0}}, {"dissociative ionisation": "e⁻ + Hf(OH) → Hf⁺ + OH + 2 e⁻", "eV": {"ωB97M-V": 12.1, "PBE0-D3(BJ)": 12.13, "r²SCAN-D4": 12.17, "B2GP-PLYP-D3(BJ)": 12.17, "CCSD(T)": 12.17}, "agreement": "They agree on its sign, and span 0.07 eV (1% of ωB97M-V's).", "of_which_eV": {"zero-point": -0.09, "spin–orbit": -0.18}, "dissociation_energy_of_Hf(OH)⁺_into_these_in_ωB97M-V_eV": 5.67}, {"dissociative ionisation": "e⁻ + Hf(OH) → Hf + OH⁺ + 2 e⁻", "eV": {"ωB97M-V": 18.61, "PBE0-D3(BJ)": 18.51, "r²SCAN-D4": 18.62, "B2GP-PLYP-D3(BJ)": 18.61, "CCSD(T)": 18.66}, "agreement": "They agree on its sign, and span 0.15 eV (1% of ωB97M-V's).", "of_which_eV": {"zero-point": -0.13, "spin–orbit": 0.0}, "dissociation_energy_of_Hf(OH)⁺_into_these_in_ωB97M-V_eV": 12.19}, {"dissociative attachment": "e⁻ + Hf(OH) → Hf + OH⁻", "eV": {"ωB97M-V": 3.93, "PBE0-D3(BJ)": 3.98, "r²SCAN-D4": 4.01, "B2GP-PLYP-D3(BJ)": 3.94, "CCSD(T)": 3.96}, "agreement": "They agree on its sign, and span 0.08 eV (2% of ωB97M-V's).", "of_which_eV": {"zero-point": -0.08, "spin–orbit": 0.0}, "dissociation_energy_of_Hf(OH)⁻_into_these_in_ωB97M-V_eV": 3.78}, {"ion pair": "e⁻ + Hf(OH) → Hf⁺ + OH⁻ + e⁻", "eV": {"ωB97M-V": 10.39, "PBE0-D3(BJ)": 10.55, "r²SCAN-D4": 10.56, "B2GP-PLYP-D3(BJ)": 10.44, "CCSD(T)": 10.39}, "agreement": "They agree on its sign, and span 0.17 eV (2% of ωB97M-V's).", "of_which_eV": {"zero-point": -0.08, "spin–orbit": -0.18}}]}], "notes": ["In ωB97M-V the lowest dissociative ionisation here is e⁻ + Hf(OH) → Hf⁺ + OH + 2 e⁻, at 12.10 eV. It's the lowest in the other methods too."]}, "structures": [{"species": "Hf(OH)", "spin": "doublet", "⟨S²⟩_in_ωB97M-V": 0.76, "in_ωB97X-D3(BJ)": {"parts": [{"part": "Hf", "count": 1, "Hirshfeld_charge_e": 0.18, "Hirshfeld_spin": 1.0}, {"part": "OH", "count": 1, "distances_Å": {"Hf–O": 1.884}, "Hirshfeld_charge_e": -0.18, "Hirshfeld_spin": 0.0}], "zero_point_energy_eV": 0.32, "harmonic_wavenumbers_cm⁻¹": "211 224 714 4011", "atoms_Å": "Hf 0.000 0.000 0.000; O -0.371 1.244 -1.365; H -0.557 1.869 -2.061"}}, {"species": "Hf(OH)⁺", "spin": "singlet", "⟨S²⟩_in_ωB97M-V": 0.22, "spins_relaxed": ["singlet", "triplet"], "electronic_energies_of_other_low_spins_over_this_one_eV": {"triplet": {"ωB97M-V": 0.52, "PBE0-D3(BJ)": 0.25, "r²SCAN-D4": 0.16, "B2GP-PLYP-D3(BJ)": 0.36}}, "starts_relaxed": {"by the learned potential": 28, "by DFT": 10}, "in_ωB97X-D3(BJ)": {"parts": [{"part": "Hf", "count": 1, "Hirshfeld_charge_e": 1.03, "Hirshfeld_spin": 0.0}, {"part": "OH", "count": 1, "distances_Å": {"Hf–O": 1.809}, "Hirshfeld_charge_e": -0.03, "Hirshfeld_spin": 0.0}], "zero_point_energy_eV": 0.348, "harmonic_wavenumbers_cm⁻¹": "443 455 843 3871", "atoms_Å": "Hf 0.000 0.000 0.000; O -0.327 1.196 -1.317; H -0.499 1.831 -2.021"}}, {"species": "Hf(OH)⁻", "spin": "triplet", "⟨S²⟩_in_ωB97M-V": 2.02, "spins_relaxed": ["singlet", "triplet", "quintet"], "electronic_energies_of_other_low_spins_over_this_one_eV": {"singlet": {"ωB97M-V": 0.14, "PBE0-D3(BJ)": 0.1, "r²SCAN-D4": 0.08, "B2GP-PLYP-D3(BJ)": 0.1, "note": "This is a mixture of spins (⟨S²⟩ is 1.01 in ωB97M-V), so the pure singlet's gap may differ much. It's probably about twice as large."}}, "starts_relaxed": {"by the learned potential": 42, "by DFT": 12}, "in_ωB97X-D3(BJ)": {"parts": [{"part": "Hf", "count": 1, "Hirshfeld_charge_e": -0.69, "Hirshfeld_spin": 1.98}, {"part": "OH", "count": 1, "distances_Å": {"Hf–O": 1.96}, "Hirshfeld_charge_e": -0.31, "Hirshfeld_spin": 0.02}], "zero_point_energy_eV": 0.295, "harmonic_wavenumbers_cm⁻¹": "342 573 3837", "atoms_Å": "Hf 0.000 0.000 0.000; O -1.015 1.186 -1.184; H -0.606 1.730 -1.867"}}], "notes_on_the_results": {"doubts": ["In ωB97M-V, Hf(OH)⁺ is a mixture of spins (⟨S²⟩ is 0.22, against 0.00 for a pure singlet), and no energy is corrected for that.", "In ωB97M-V, Hf(OH)⁻ slid away from the electronic state that it started in.", "In ωB97M-V, Hf⁺ is a mixture of spins (⟨S²⟩ is 0.91, against 0.75 for a pure doublet), and no energy is corrected for that.", "In ωB97M-V, Hf(OH)⁺ at the neutral's structure is a mixture of spins (⟨S²⟩ is 0.29, against 0.00 for a pure singlet), and no energy is corrected for that.", "The lowest state of Hf(OH) at the anion's structure differs from the anion's by more than one electron's orbital, so a spectrum's first strong band may be another's.", "Hf(OH)⁻ holds its electron so weakly that more diffuse functions might bind it markedly more."]}, "run_times": ["ωB97X-D3(BJ) relaxations of a neutral species, with its vibrations, and its single points in four functionals and with spin–orbit coupling, and its ions at that structure, its Hartree–Fock orbitals and its dipole in small fields, in PySCF, 3 runs (1 to 3 atoms): 21 to 342 s each on 4 vCPUs (AMD EPYC).", "CCSD(T) in a quadruple-zeta basis, in PySCF, 8 runs (1 to 3 atoms): 8 to 179 s each on 4 vCPUs (AMD EPYC).", "search over the ions' shapes, conformers and spins, with the learned potential OrbMol-v2 (3 atoms): 22 s on 4 vCPUs (AMD EPYC).", "ωB97X-D3(BJ) relaxations of a cation, with its vibrations, and its single points in four functionals and with spin–orbit coupling, in PySCF, 3 runs (1 to 3 atoms): 16 to 210 s each on 4 vCPUs (AMD EPYC).", "ωB97X-D3(BJ) relaxations of an anion, with its vibrations, and its single points in four functionals and with spin–orbit coupling, in PySCF, 2 runs (2 to 3 atoms): 16 to 600 s each on 4 vCPUs (AMD EPYC).", "ωB97X-D3(BJ) relaxations of an anion, in PySCF (1 atoms): 20 s on 4 vCPUs (AMD EPYC).", "a repeat of two charges' ωB97M-V single points, for the orbital between them, in PySCF (3 atoms): 26 s on 4 vCPUs (AMD EPYC)."]}